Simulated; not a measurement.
{"formula": "Ti3FeAl3Ge2", "space_group": "P-62m", "property": "a calculation that gave no result", "of": {"calculation": "the spins' linear response", "settings": {"transition": "Néel", "functional": "r2SCAN"}}, "method": {"name": "the spins' linear response, for the crystal as relaxed in r²SCAN", "program": "dft"}, "notes": ["The remaining notes are on the crystal's structure and ground state.", "r²SCAN puts the magnetic metals Cr, Fe and Co too low in energy beside many of their compounds, so one that has been made can seem unstable, most of all where that element is among its competing phases.", "r²SCAN can give a metal moments that are too large, or that the real one lacks, and can choose the wrong order."], "structure": {"cell": {"a": 6.474, "c": 3.767}, "sites": [["Ti", "3f", 0.3875, 0, 0], ["Fe", "1a", 0, 0, 0], ["Al", "3g", 0.7603, 0, 0.5], ["Ge", "2d", "1/3", "2/3", 0.5]], "relaxed_in": "r²SCAN", "starting_structure": "a calculated one from the Alexandria database"}, "ground_state": {"method": "r²SCAN", "program": "dft", "energy_above_hull_meV_per_atom": 79, "magnetic_order": "antiferromagnetic"}, "notes_on_the_results": {"notes": ["The calculation in r²SCAN gave no ordering temperature. The response couldn't be completed, as happens where a moment dies on the finer mesh or the state is unstable, so there are no values."]}, "run_times": {"this_calculation": ["r²SCAN single point (18 atoms, 100 k-points, spin-polarised, light settings): 21 s on 4 vCPUs (Intel Xeon).", "r²SCAN single point with exchange couplings, stopped by an error (18 atoms, 448 k-points, spin-polarised): 3.5 min on 16 vCPUs (Intel Xeon).", "Together these used 57 vCPU-minutes."]}}